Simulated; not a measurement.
{"formula": "MnAl2O4", "space_group": "Fd-3m", "property": "relaxed structure and ground state", "method": {"name": "r²SCAN+U (U = 1.7 eV on Mn)", "program": "dft", "in_general": "The crystal is relaxed with density functional theory in a plane-wave PAW code, using r²SCAN+U, with spin. That is r²SCAN, a meta-GGA functional, with Dudarev's U of 1.4 eV on Ti, 1 eV on V, 1 eV on Cr, 1.7 eV on Mn, 2.5 eV on Fe, 2.3 eV on Co, 2.4 eV on Ni, 2.7 eV on Mo and 3 eV on W. DFT starts from a learned potential's guess (PET-MAD or PET-OMat) where that lies near the starting structure, and from the starting structure too where the guess goes far. A few collinear magnetic orders are tried wherever a moment survives, and the relaxation keeps the starting symmetry unless such an order, or an order of the orbitals, lowers it. All this is at 0 K, for perfectly ordered crystals, without zero-point energy, spin–orbit coupling or long-range dispersion forces. Each U acts on the metal's d orbitals, made orthogonal to its neighbours' orbitals. Shinagawa et al. fitted the values to oxides' enthalpies and cathodes' voltages (2026, arXiv:2611.35542), and we refitted V's and Fe's to measured enthalpies, since theirs act on other orbitals and are too strong on these. With a U the d electrons can settle in several states, so the DFT code searches for the lowest within the cell. Where its orbitals have less symmetry than the crystal, the atoms are free to follow. Bonding puts some charge into orbitals that are formally empty, most often under 0.4 of an electron for each orbital and spin, but up to about 0.75 in those that point at the anions around trivalent or tetravalent Mn or Ni. So a d shell's printed occupations add up to more than its ion's count, by about 0.3 for a divalent ion in an oxide, 1 for a trivalent one, 2 for a tetravalent one, and 2 to 4.5 where it is formally empty.", "caveats": ["The reference energies of O₂, F₂, Cl₂ and each metal with a U, and most values of U, were fitted to measured formation enthalpies, which may have included this crystal's."]}, "structure": {"origin_choice": 2, "cell": {"a": 8.209}, "sites": [["Mn", "8a", 0.125, 0.125, 0.125], ["Al", "16d", 0.5, 0.5, 0.5], ["O", "32e", 0.2665, 0.2665, 0.2665]], "relaxed_in": "r²SCAN+U (U = 1.7 eV on Mn)", "starting_structure": "a calculated one from the Materials Project", "before_relaxation": {"space_group": "Fd-3m", "origin_choice": 2, "cell": {"a": 8.187}, "sites": [["Mn", "8a", 0.125, 0.125, 0.125], ["Al", "16d", 0.5, 0.5, 0.5], ["O", "32e", 0.2664, 0.2664, 0.2664]]}}, "values": {"volume_Å3_per_atom": 9.88, "density_g_per_cm3": 4.15, "formation_energy_eV_per_atom": -3.024, "band_gap_eV": 3.69, "least_direct_gap_eV": 3.69, "magnetic_order": "antiferromagnetic", "net_spin_moment_μB_per_formula_unit": 0.0, "largest_atomic_spin_moment_μB": 4.01}, "notes_on_the_results": {"notes": ["Relaxed MnAl₂O₄: space group Fd-3m, 14 atoms in the primitive cell, 9.88 Å³ per atom, 4.15 g/cm³", "Neighbours: Mn has 4 O at 2.01 Å [MnO₄ tetrahedron]. Al has 6 O at 1.93 Å [AlO₆ octahedron, angles 82 to 98°]. O has 3 Al at 1.93 Å and 1 Mn at 2.01 Å. The shortest Al–Al distance is 2.90 Å, Mn–Al 3.40 Å and Mn–Mn 3.55 Å.", "Formation energy: −3.024 eV per atom, from Mn's fitted energy, fcc Al (space group Fm-3m) and O₂'s fitted energy.", "Magnetism: antiferromagnetic, with no net moment. Spins are opposed in all of the Mn–Mn pairs at 3.55 Å. The spins form alternating (100) layers, 2.1 Å apart. The moments within atomic spheres, whose radii are about 0.4 of each atom's shortest bond and so grow with it, are Mn ±4.01, O ±0.04 μB.", "This is the lowest state found from five collinear starts. On the structure relaxed from parallel spins, rougher runs with fewer k-points give the states these energies in meV per Mn, by the share of Mn–Mn pairs that are opposed: this order (all at 3.55 Å), −28; 3/4 at 3.55 Å, −22; half at 3.55 Å, −15.9; 1/4 at 3.55 Å, −8.6; parallel, 0. With the full k-points, and relaxed only where that promised a gain, this state lies 28 meV per Mn below parallel spins. This order promised next to none, so its structure is the one to which the parallel start relaxed.", "Occupations of the d shells' natural orbitals, out of 1 for each spin, with U = 1.7 eV on Mn: Mn, majority 1.00 × 2, 0.99 × 3 and minority 0.08 × 3, 0.03 × 2.", "Band gap (r²SCAN+U): 3.69 eV, direct, at Γ."]}, "run_times": {"this_calculation": ["r²SCAN+U single point, 8 runs (spin-polarised): from 4 s (14 atoms, 4×4×4 k-mesh) to 16 s (14 atoms, 7×7×7 k-mesh) on 4 vCPUs, summing to 55 s.", "r²SCAN+U relaxation (14 atoms, 4×4×4 k-mesh, spin-polarised, 5 steps): 8 s on 4 vCPUs (AMD EPYC).", "r²SCAN+U single point with band energies, 2 runs (14 atoms, 7×7×7 k-mesh, spin-polarised): 10 s (bands at 2 k-points) and 14 s (bands at 32 k-points) on 4 vCPUs (AMD EPYC).", "Together these used 5.8 vCPU-minutes."]}}